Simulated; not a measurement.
{"formula": "GaCrTeO6", "space_group": "P4_2nm", "property": "surface energy and band edges", "of": {"face": "(1 1 0)", "termination": "3 O, with Ga2Cr2Te2O6 at 1.26 Å beneath it as cut"}, "method": {"name": "r²SCAN+U (U = 1 eV on Cr) on a slab, with HSE06 for the band edges that are marked so", "program": "dft", "known_error": "Magnets with a gap are untested, and on ten faces of other crystals ionisation energies were on average 0.8 eV too low in r²SCAN and 0.4 eV off in HSE06, and up to 1.7 and 1.1 too low. No slab in those tests had a U."}, "notes": ["The slab was started in the crystal's magnetic order, and no other was tried at the face.", "The band edges are the crystal's own, and leave out the face's states in the gap.", "The moments are sizes, for each element's outermost atoms, however deep those lie. Each is within a sphere whose radius is about 0.4 of its atom's shortest bond, so a change in that bond at the face changes the value by that alone.", "The cut breaks 3.4 Cr–O (1.98 Å), 3.4 Ga–O (1.98 Å) and 3.4 Te–O (1.94 Å) bonds per nm², for the two new faces together.", "With a U, the d or f electrons at a face may have several states, and no other was sought.", "The slab is bare and stoichiometric. A learned potential (PET-OMat) chose its cut and starting positions, from which r²SCAN+U relaxed it, with its middle held. A reconstruction may have been missed.", "The values leave out spin–orbit coupling.", "The remaining notes are on the crystal's structure and ground state.", "In our tests on oxides, the gap in r²SCAN with a U missed measured ones by 0.5 eV on average, and was about as often too wide as too narrow.", "r²SCAN+U can choose the wrong magnetic order, or give one to a crystal that really has none."], "structure": {"cell": {"a": 4.556, "c": 9.022}, "sites": [["Ga", "2a", 0, 0, 0], ["Cr", "2a", 0, 0, 0.331], ["Te", "2a", 0, 0, 0.6658], ["O", "4c", 0.1925, 0.1925, 0.829], ["O", "4c", 0.1932, 0.1932, 0.5026], ["O", "4c", 0.1992, 0.1992, 0.1644]], "relaxed_in": "r²SCAN+U (U = 1 eV on Cr)", "starting_structure": "a calculated one from the Alexandria database", "slab": {"atoms": 216, "thickness_A": 19.3, "surface_cell": {"a": 9.02, "b": 12.89, "gamma": 90.0}}}, "values": {"surface_energy_J_per_m2": 1.24, "ionisation_energy_eV": 7.39, "electron_affinity_eV": 5.14, "ionisation_energy_hse06_eV": 8.39, "electron_affinity_hse06_eV": 4.81, "gap_at_face_eV": 0.82, "filled_surface_states_above_valence_top_eV": 0.2, "empty_surface_states_below_conduction_bottom_eV": 1.24, "tensile_surface_stress_averaged_over_directions_N_per_m": 0.8, "outer_atoms_move_out_from_slab_middle_A": {"O": {"least": -0.13, "greatest": 0.06}}, "moment_within_spheres_of_topmost_atoms_μB": {"Cr": {"least": 1.67, "greatest": 2.29}}, "their_moment_within_spheres_in_the_crystal_μB": {"Cr": 2.43}}, "ground_state": {"method": "r²SCAN+U", "program": "dft", "energy_above_hull_meV_per_atom": 0, "magnetic_order": "antiferromagnetic"}, "run_times": {"this_property": ["The learned potential PET-OMat, first guess at the structure, which DFT may not use (36 atoms): 9 s on 4 vCPUs (AMD EPYC).", "The learned potential PET-OMat, screening and relaxations of candidate slabs, 5 runs: from 10 s (at most 96 atoms) to 7.5 min (at most 200 atoms, 8 faces) on 16 vCPUs, summing to 13 min.", "r²SCAN+U relaxation in a fixed cell, 6 runs (spin-polarised, cell with vacuum): from 2.0 min (108 atoms, 4 k-points, 6 steps) to 22 min (216 atoms, 6 k-points, 8 steps) on 16 vCPUs (Intel Xeon), summing to 40 min.", "r²SCAN+U single point, 13 runs (spin-polarised): from 16 s (36 atoms, 36 k-points) to 33 min (216 atoms, 12 k-points, cell with vacuum) on 16 vCPUs (Intel Xeon), summing to 76 min.", "r²SCAN+U single point with band energies, 4 runs (spin-polarised): from 18 s (36 atoms, 45 k-points, bands at 1 k-point) to 37 min (216 atoms, 12 k-points, bands at 14 k-points, cell with vacuum) on 16 vCPUs (Intel Xeon), summing to 58 min.", "HSE06 single point with band energies (36 atoms, 45 k-points, bands at 3 k-points, spin-polarised): 2.6 min on 32 vCPUs (Intel Xeon).", "HSE06 single point, 3 runs (spin-polarised, cell with vacuum): from 6.3 min (72 atoms, 6 k-points) to 40 min (144 atoms, 4 k-points) on 16 vCPUs (Intel Xeon), summing to 58 min.", "Together these used 67 vCPU-hours.", "These runs were for 3 cuts of its faces together."]}}